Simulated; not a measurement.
{"formula": "C6H4N4O2Zn", "space_group": "P2_12_12_1", "property": "electric field gradients and quadrupole couplings", "method": {"name": "r²SCAN+rVV10", "program": "dft", "known_error": "In our tests on 74 crystals, 83 quadrupole couplings of various elements lay typically 10% from the measured ones, and within 25% four times in five, though small ones can be far off."}, "notes": ["The gradients are for atoms at rest. Vzz is the tensor's principal value of largest size. A coupling is the size of eQVzz/h, for the isotope's tabulated quadrupole moment Q (Stone, IAEA, INDC(NDS)-0833, 2021). A site's number counts its element's sites in the structure's order.", "Our tests had no ²H, and no ¹⁴N in a molecule. Where water or a CH₃, NH₃ or NH₄ group turns, a measured coupling is an average, and can be far smaller.", "The remaining notes are on the crystal's structure and ground state.", "r²SCAN makes azides too stable beside N₂. So an azide can seem stable though the real one would release energy by giving off N₂.", "The gap in r²SCAN+rVV10 is typically 20 to 30% too narrow, by our tests."], "caution": "Some of these results are doubtful; see the notes after them.", "values": {"sites": {"Zn": {"Vzz_1e21_V_per_m2": 0.82, "asymmetry": 0.96, "isotope": "67Zn", "quadrupole_coupling_size_MHz": 2.41, "highest_NQR_line_MHz": 0.642}, "C1": {"Vzz_1e21_V_per_m2": 3.24, "asymmetry": 0.86}, "C2": {"Vzz_1e21_V_per_m2": 3.54, "asymmetry": 0.29}, "C3": {"Vzz_1e21_V_per_m2": 2.6, "asymmetry": 0.33}, "C4": {"Vzz_1e21_V_per_m2": 3.35, "asymmetry": 0.8}, "C5": {"Vzz_1e21_V_per_m2": 3.14, "asymmetry": 0.07}, "C6": {"Vzz_1e21_V_per_m2": 4.29, "asymmetry": 0.06}, "O1": {"Vzz_1e21_V_per_m2": -11.7, "asymmetry": 0.76, "isotope": "17O", "quadrupole_coupling_size_MHz": 7.22, "highest_NQR_line_MHz": 1.99}, "O2": {"Vzz_1e21_V_per_m2": -12.7, "asymmetry": 0.63, "isotope": "17O", "quadrupole_coupling_size_MHz": 7.85, "highest_NQR_line_MHz": 2.21}, "N1": {"Vzz_1e21_V_per_m2": 7.65, "asymmetry": 0.29, "Vzz_axis": "towards a neighbouring N", "isotope": "14N", "quadrupole_coupling_size_MHz": 3.78, "highest_NQR_line_MHz": 3.11}, "N2": {"Vzz_1e21_V_per_m2": -6.26, "asymmetry": 0.13, "Vzz_axis": "at 59° to its shortest bond (to C)", "isotope": "14N", "quadrupole_coupling_size_MHz": 3.1, "highest_NQR_line_MHz": 2.42}, "N3": {"Vzz_1e21_V_per_m2": -1.0, "asymmetry": 0.41, "Vzz_axis": "at 13° to its shortest bond (to N)", "isotope": "14N", "quadrupole_coupling_size_MHz": 0.492, "highest_NQR_line_MHz": 0.419}, "N4": {"Vzz_1e21_V_per_m2": -2.02, "asymmetry": 0.82, "Vzz_axis": "at 88° to its shortest bond (to N)", "isotope": "14N", "quadrupole_coupling_size_MHz": 1.0, "highest_NQR_line_MHz": 0.954}, "H1": {"Vzz_1e21_V_per_m2": 2.79, "asymmetry": 0.06, "isotope": "2H", "quadrupole_coupling_size_MHz": 0.193, "highest_NQR_line_MHz": 0.148}, "H2": {"Vzz_1e21_V_per_m2": 2.81, "asymmetry": 0.06, "isotope": "2H", "quadrupole_coupling_size_MHz": 0.194, "highest_NQR_line_MHz": 0.149}, "H3": {"Vzz_1e21_V_per_m2": 2.79, "asymmetry": 0.02, "isotope": "2H", "quadrupole_coupling_size_MHz": 0.193, "highest_NQR_line_MHz": 0.145}, "H4": {"Vzz_1e21_V_per_m2": 2.87, "asymmetry": 0.05, "isotope": "2H", "quadrupole_coupling_size_MHz": 0.198, "highest_NQR_line_MHz": 0.151}}}, "structure": {"cell": {"a": 5.832, "b": 10.124, "c": 12.516}, "sites": [["Zn", "4a", 0.194, 0.1732, 0.012], ["C", "4a", 0.0279, 0.5434, 0.0147], ["C", "4a", 0.0579, 0.6461, 0.6872], ["C", "4a", 0.0556, 0.6113, 0.8037], ["C", "4a", 0.0985, 0.0177, 0.659], ["C", "4a", 0.1876, 0.6372, 0.9838], ["C", "4a", 0.2033, 0.671, 0.8765], ["O", "4a", 0.0882, 0.0889, 0.8713], ["O", "4a", 0.201, 0.7311, 0.6574], ["N", "4a", 0.1266, 0.6889, 0.4275], ["N", "4a", 0.1111, 0.9837, 0.5559], ["N", "4a", 0.1512, 0.6777, 0.3321], ["N", "4a", 0.1788, 0.6652, 0.2423], ["H", "4a", 0.0106, 0.513, 0.0973], ["H", "4a", 0.2116, 0.9671, 0.714], ["H", "4a", 0.1723, 0.2575, 0.3484], ["H", "4a", 0.2021, 0.3191, 0.5436]], "relaxed_in": "r²SCAN+rVV10", "starting_structure": "a measured one from the Crystallography Open Database"}, "ground_state": {"method": "r²SCAN+rVV10", "program": "dft", "energy_above_hull_meV_per_atom": 269, "magnetic_order": "none"}, "notes_on_the_results": {"notes": ["By Löwdin's projections, N1's p orbital along the axis of Vzz holds 1.16 electrons, and the two across it 1.49 each on average; N2's p orbital along the axis of Vzz holds 1.58 electrons, and the two across it 1.21 each on average; N4's p orbital along the axis of Vzz holds 1.25 electrons, and the two across it 1.20 each on average. These counts move charge from anions to cations, so they compare only between sites with like neighbours, and to about 0.03 electron. In our tests such counts followed large changes of a gradient, but not always those of about 10%.", "Where the asymmetry is near 1, Vzz's sign and axis say little.", "The remaining notes are on the crystal's structure and ground state.", "Its volume ends 7% smaller than in the measured structure from which it began."]}, "run_times": {"this_property": ["r²SCAN+rVV10 single point with electric field gradients (68 atoms, 60 k-points): 37 s on 16 vCPUs (AMD EPYC).", "r²SCAN+rVV10 single point (68 atoms, 60 k-points): 68 s on 16 vCPUs (AMD EPYC).", "Together these used 28 vCPU-minutes."]}}